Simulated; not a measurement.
{"formula": "TaIrGe", "space_group": "F-43m", "property": "electronic permittivity and Born charges", "method": {"name": "HSE06 perturbation theory, with the ions held, on the structure from r²SCAN", "program": "dft", "known_error": "In our tests of HSE06 on 19 crystals without moments, the electronic permittivity was typically 2% from the measured one, and at worst 35% too low."}, "notes": ["The indices and the reflectance, at normal incidence, hold well below the gap and above the vibrations, and the polarisability is by Clausius and Mossotti's relation.", "The structure's stability wasn't tested in HSE06.", "The values leave out spin–orbit coupling.", "The remaining notes are on the crystal's structure and ground state.", "In an intermetallic compound, boride, carbide or silicide of a transition metal, the gap in r²SCAN can be too wide as well as too narrow."], "caution": "Some of these results are doubtful; see the notes after them.", "values": {"electronic_permittivity": 15.2, "refractive_index": 3.9, "principal_refractive_indices": [3.902, 3.902, 3.902], "birefringence": 0.0, "reflectance_below_the_gap": 0.351, "electronic_polarisability_Å3_per_formula_unit": 10.6, "electronic_permittivity_tensor": [[15.2, 0, 0], [0, 15.2, 0], [0, 0, 15.2]], "born_charges_e": [{"site": "Ta", "mean": 4.35}, {"site": "Ir", "mean": -6.14}, {"site": "Ge", "mean": 1.79}]}, "structure": {"cell": {"a": 5.984}, "sites": [["Ta", "4a", 0, 0, 0], ["Ir", "4c", 0.25, 0.25, 0.25], ["Ge", "4b", 0.5, 0.5, 0.5]], "relaxed_in": "r²SCAN", "starting_structure": "a calculated one from the Alexandria database"}, "ground_state": {"method": "r²SCAN", "program": "dft", "energy_above_hull_meV_per_atom": 0, "magnetic_order": "none"}, "notes_on_the_results": {"notes": ["Where the gap without exact exchange is narrow or closed, as it is here, HSE06's electronic permittivity can be far off."]}, "run_times": {"this_property": ["HSE06 single point (3 atoms, 5×5×5 k-mesh): 8 s on 16 vCPUs (Intel Xeon).", "HSE06 DFPT permittivity and Born charges with their ground state (3 atoms, 5×5×5 k-mesh, further k-points of its own for the field's response): 33 s on 16 vCPUs (Intel Xeon).", "Together these used 11 vCPU-minutes."]}}